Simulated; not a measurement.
{"formula": "CuAlSeS", "space_group": "I2_12_12_1", "property": "point defect", "of": {"defect": "Se vacancy"}, "method": {"name": "HSE06 supercell at one k-point, with the atoms held where r²SCAN left them after a search in PBEsol, and corrected for its size", "program": "VASP 6.6.1, with our DFT code for the band gap and the permittivities, and pydefect 0.10.1 for the correction", "known_error": "Seven anion vacancies' levels were 0.5 eV from measured ones on average."}, "notes": ["Charges from +2 to −2 were calculated, in a supercell of 48 atoms whose images lie 10.2 Å apart. There, at one mean-value k-point, away from Γ, VASP relaxed 13 defect structures with PBEsol, and then, with r²SCAN, the best at each charge that the defect held. A relaxation stops, often at its first step in the second functional, once it is predicted to gain under 4 meV more in the first or 8 meV in the second, and that gain is counted. One that runs out of steps may have up to 50 meV left. The size correction (after Kumagai and Oba) uses a static permittivity of 8.3 to 8.6 by axis.", "Only the nearest neighbours are listed, so longer bonds may be left out.", "The remaining notes are on the crystal's structure and ground state.", "r²SCAN puts Cu's and Ag's filled d levels too high, so such a compound's gap is typically 0.6 to 1.1 eV too narrow, and can close."], "caution": "Some of these results are doubtful; see the notes after them.", "values": {"host_band_gap_eV": 2.62, "stable_charges": [2, 0, -1, -2], "transition_levels": [{"charges": "+2/0", "above_valence_band_eV": 0.53, "below_conduction_band_eV": 2.1}, {"charges": "0/-1", "above_valence_band_eV": 1.78, "below_conduction_band_eV": 0.85}, {"charges": "-1/-2", "above_valence_band_eV": 2.36, "below_conduction_band_eV": 0.26}]}, "structure": {"cell": {"a": 5.447, "b": 5.436, "c": 10.765}, "sites": [["Cu", "4c", 0, 0.25, 0.1395], ["Al", "4c", 0, 0.25, 0.6297], ["Se", "4b", 0.25, 0.4978, 0], ["S", "4a", 0.2614, 0, 0.25]], "relaxed_in": "r²SCAN", "starting_structure": "a calculated one from the Materials Project"}, "ground_state": {"method": "r²SCAN", "program": "our DFT code", "energy_above_hull_meV_per_atom": 9, "magnetic_order": "none"}, "notes_on_the_results": {"notes": ["VASP then ran HSE06 on five of the defect's structures and on the perfect cell, with the atoms held. Those are the states that were stable in r²SCAN or might become so, and the hybrid hasn't tested any other charge. The valence-band top is the perfect cell's highest level, moved by r²SCAN's step from its k-point to the true top, and the gap of 2.6 eV is HSE06's by our DFT code.", "As the Fermi level rises through the gap, the defect's charge goes from +2 to 0, then −1, then −2. (+2/0) lies 0.53 eV above the valence-band top and 2.10 eV below the conduction-band bottom. It takes more than one electron at once (negative U), and there the charge +1 lies 0.96 eV higher. (0/−1) lies 1.78 eV above the valence-band top and 0.85 eV below the conduction-band bottom. (−1/−2) lies 2.36 eV above the valence-band top and 0.26 eV below the conduction-band bottom.", "Counting from the valence-band top, the study from r²SCAN's energies, in the same gap, has (+2/0) at 0.56 eV; (0/−1) at 1.86 eV; (−1/−2) at 2.52 eV.", "At a charge of +2, one Al atom nearby moves 1.0 Å away from the site, and then has 2 S at 2.22 Å and 1 Se at 2.32 Å, while one other Al atom moves 0.9 Å away from the site. At a charge of 0, one Cu atom nearby moves 1.0 Å towards the site, and then has 1 Cu at 2.50 Å, 2 S at 2.54 to 2.65 Å, 1 Se at 2.68 Å and 2 Al at 2.74 to 2.87 Å, while one other Cu atom moves 0.9 Å towards the site. At a charge of −1, with one unpaired electron and 62% of the atoms' spin on two Cu and two Al, one Cu atom nearby moves 1.2 Å towards the site, and then has 2 Al at 2.49 to 2.78 Å, 1 Cu at 2.51 Å, 2 S at 2.63 to 2.88 Å and 1 Se at 2.85 Å, while one other Cu atom moves 0.9 Å towards the site. At a charge of −2, its 2 nearest Al (at first 2.38 Å away) move about 0.4 Å inwards, and its 2 nearest Cu (at first 2.43 Å away) move about 0.7 Å inwards.", "That near the conduction-band bottom, and at so high a charge, (−1/−2) may not lie in the gap at all, given the error of the correction for the cell's size.", "HSE06 often makes so wide a gap too narrow, by a few tenths of an eV or, in the widest, by over 2 eV, so levels may lie further from one edge or both than is given, and one just inside the true gap may be missed."]}, "run_times": {"this_property": ["Our DFT code, r²SCAN single point (8 atoms, 72 k-points): 6 s on 4 vCPUs (AMD EPYC 9R45).", "Our DFT code, HSE06 single point with band energies (8 atoms, 75 k-points, bands at 3 k-points): 55 s on 16 vCPUs (AMD EPYC).", "Our DFT code, r²SCAN single point with band energies (8 atoms, 128 k-points, bands at 4 k-points): 11 s on 4 vCPUs (AMD EPYC).", "Our DFT code, r²SCAN DFPT Γ-point phonons, permittivity and Born charges with their ground state (8 atoms, 96 k-points, further k-points of its own for the field's response): 32 s on 16 vCPUs (AMD EPYC).", "pydefect, finite-size charge corrections, 18 runs: 2 to 3 s each on 4 vCPUs (AMD EPYC), summing to 49 s.", "Its runs, timed or not, include those on the perfect crystal, and the semilocal search for the defect's structures."]}}